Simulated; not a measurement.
{"step": "MoH2Cp2* → MoH2(cyclo[CCHCHCHCH])(Cp)* + H*", "abbreviations": {"Cp": "cyclopentadienyl, C5H5"}, "face": "tetragonal MoSi₂(110)", "about": "Part of a network of reactions for the thermal atomic layer deposition of MoSi2 on itself. The slab was cut from the crystal at rev-vdW-DF2's lattice (a = 3.215, c = 7.867 Å), and is 6.8 Å thick, with its lowest 50% of atoms held and Mo and Si outermost. In rev-vdW-DF2 its surface energy is 8% above that of the lowest face that was tried, (112), at chemical potentials midway between those of the film's equilibria with its two neighbouring solids. In rev-vdW-DF2's tests of this slab with Cl, CO and an adatom, a finer k-mesh than the energies' moved an energy of adsorption by up to 0.005 eV (0.2%), a wider cell (where the site was the same) by 0.007 eV (0.3%), and more held layers by 0.04 eV (2.1%), where the percentages are of those energies' mean size. The film is taken to be this form of the crystal, though it may grow in another, or be amorphous.", "method": "Plane-wave PAW DFT in our DFT code. rev-vdW-DF2 made the structures and vibrations, from starts that learned potentials proposed, and r²SCAN+rVV10, optB88-vdW and RPBE are single points on those structures. optB88-vdW is close kin to rev-vdW-DF2, so their agreement shows little, and RPBE has no dispersion, so it binds large fragments too weakly. A star marks what is adsorbed. Each fragment is alone in its cell on a clean face, where a film that grows is crowded and rough. Energies are electronic, with no zero-point energy unless they say so. The slab is Mo36Si72, with its lowest 54 atoms held, in a cell of 1.61 nm² by 25 Å, with a dipole correction. Its k-mesh is 2×2 shifted for structures and 3×3 shifted for energies, which are extrapolated from a Gaussian smearing of 0.2 eV. Each energy had a search for lower electronic states. rev-vdW-DF2's also tested for a magnet, and the other methods have spin only where it found one. Wavenumbers are with the slab held still, so by the reduced mass the stretch of a bond to one of its atoms is too low, by up to about half where that atom is much the lighter. Reactants and products are each at their lowest found, and apart, from runs that aren't among those timed here. For a metal complex that any cycle doses, a whole silane, H2, O2, O3 and N2O, that is only among the forms in which it lands from the gas. Free molecules and solids were relaxed in rev-vdW-DF2 too, in cells and meshes of their own, and each method has one cutoff for them and the slab. Atoms count as bonded within 1.22 times the sum of their covalent radii plus 0.1 Å, and hollows of different stacking aren't told apart.", "search": "The learned potential PET-MAD began 18 scans and 40 guesses with the bonds half made, and refined the lowest, which it also tried at 24 other places. Another learned potential climbed from 32 copies of the lowest tops. DFT tried 4 of the lowest paths, and a lower one may exist. Moves between sites and conformers are taken to be faster than the step. One calculator jumped between all these structures, which is the likely cause of any warning on its trajectory's energy.", "known_errors": ["Against 15 barriers of small molecules on Ru, Rh, Ir and NiAl, derived from measurements (three are those of functionals that match molecular beams, one of them RPBE), the mean absolute error was 0.41 eV (46% of the mean size) in rev-vdW-DF2, 0.50 (55%) in r²SCAN+rVV10, 0.35 (39%) in optB88-vdW and 0.16 (18%) in RPBE. On average rev-vdW-DF2 put the 7 from the gas 0.56 eV (77%) too low, the 5 splittings on the surface 0.29 eV (31%) too low and the 3 recombinations 0.28 eV (22%) too high. In rev-vdW-DF2, 29 differences between them of over 0.2 eV (0.87 on average) were 58% off, and 86% had the right sign. So rev-vdW-DF2 missed our pass mark (0.2 eV and 25%, with differences under 50% off and 85% right in sign). RPBE met it. Trends between faces are barely tested. No measured case had a halogen, a precursor or a large ligand, or was on Mo or a silicide.", "In all 26 whole reactions that were checked against tabulated enthalpies (of metal halides, carbonyls and RuO₄), all four methods put the way from the gaseous precursor to the film too far uphill, by a mean 1.6 to 1.9 eV a molecule (47% to 57% of the mean size). Their spread doesn't show this error, and how it's shared among the steps is unknown.", "A random 162 steps were searched again on PET-MAD alone, about three times as hard and from another seed. In rev-vdW-DF2 its top was over 0.1 eV lower (about 14% of a typical barrier) in 24, and that much higher in 11. Only 10 of the lower ones were converged saddles that lead to the products, and those were at most 0.5 eV lower.", "As a test of the program alone, VASP made r²SCAN+rVV10 single points on the same structures for 1099 steps of smaller fragments without spin. Its barriers differed from our DFT code's by a mean 0.004 eV (0.6% of their mean size), and by at most 0.03."], "outcome": "The top is a saddle that was converged on DFT's forces, with a negative curvature along its mode. DFT relaxations from its two sides gave the structures before and after it. Those could stop at 0.05 eV/Å, so either may be a shelf and no true minimum.", "top_above_the_reactants_eV": {"rev-vdW-DF2": 0.43, "r²SCAN+rVV10": 0.52, "optB88-vdW": 0.53, "RPBE": 0.61, "range": "0.18 eV, 34% of their mean size (0.10 eV without RPBE)"}, "top_above_the_free_molecule_eV": {"rev-vdW-DF2": -2.4, "r²SCAN+rVV10": -2.33, "optB88-vdW": -2.3, "RPBE": -0.18, "range": "2.22 eV, 123% of their mean size (0.10 eV without RPBE)", "signs": "agree"}, "reaction_energy_eV": {"rev-vdW-DF2": -0.8, "r²SCAN+rVV10": -0.79, "optB88-vdW": -0.66, "RPBE": -0.66, "range": "0.14 eV, 19% of their mean size (0.14 eV without RPBE)", "signs": "agree"}, "rates": {"about": "By transition-state theory, at kT/h over the highest in free energy of the top and the two sides, with no tunnelling, diffusion or count of equivalent paths. Where two fragments meet, a constant is per site, and is to be multiplied by both coverages. The adsorbate's atoms vibrate harmonically on a rigid slab, with imaginary modes and those under 50 cm⁻¹ raised to that, which understates the entropy of what is loosely bound.", "°C": [200, 300, 400], "forward": {"rev-vdW-DF2_zero_point_change_to_the_top_eV": -0.17, "rev-vdW-DF2_prefactor_over_the_top_at_300_°C_per_s": "2.9e+12", "log10_rate_constant_per_s": {"rev-vdW-DF2": [9.7, 10.2, 10.6], "r²SCAN+rVV10": [8.7, 9.4, 9.9], "optB88-vdW": [8.5, 9.3, 9.8], "RPBE": [7.7, 8.6, 9.2], "range": [2.0, 1.6, 1.4], "range_without_RPBE": [1.2, 0.9, 0.8]}}, "backward": {"rev-vdW-DF2_zero_point_change_to_the_top_eV": -0.08, "rev-vdW-DF2_prefactor_over_the_top_at_300_°C_per_s": "9.1e+12", "log10_rate_constant_per_s": {"rev-vdW-DF2": [0.8, 3.0, 4.5], "r²SCAN+rVV10": [-0.1, 2.2, 3.9], "optB88-vdW": [1.0, 3.2, 4.7], "RPBE": [0.3, 2.5, 4.1], "range": [1.1, 1.0, 0.8], "range_without_RPBE": [1.1, 1.0, 0.8]}}, "from_the_gas": {"about": "Of an ideal gas that is trapped at every collision, and then either leaves or takes this step, on 15 sites a nm².", "collisions_per_site_and_s_at_10_Pa": [5300.0, 4900.0, 4500.0], "log10_chance_per_collision": {"rev-vdW-DF2": [0.0, 0.0, 0.0], "r²SCAN+rVV10": [0.0, 0.0, 0.0], "optB88-vdW": [0.0, 0.0, 0.0], "RPBE": [-1.2, -1.7, -2.1], "range": [1.2, 1.7, 2.1], "range_without_RPBE": [0.0, 0.0, 0.0]}}}, "in_rev-vdW-DF2": {"apart": {"MoH2Cp2*": "Mo to 2 Mo and 2 Si; C to 1 Mo (×2); H to 1 Mo (×2)", "MoH2(cyclo[CCHCHCHCH])(Cp)*": "Mo to 2 Mo and 2 Si; C to 1 Mo and 1 Si; C to 1 Mo (×4); H to 1 Mo (×2)", "H*": "H to 1 Mo"}, "along_the_path": {"before": {"eV_against_the_top_on_the_structures_mesh": -0.46, "parting_C6–H7_Å": 1.1, "bonded": "Mo to 2 Mo and 2 Si; C to 1 Mo (×2); H to 1 Mo (×2)"}, "top": {"eV_against_the_top_on_the_structures_mesh": 0.0, "parting_C6–H7_Å": 1.53, "bonded": "Mo to 2 Mo and 2 Si; C to 1 Mo (×2); H to 1 Mo (×3)"}, "after": {"eV_against_the_top_on_the_structures_mesh": -0.26, "parting_C6–H7_Å": 2.44, "bonded": "Mo to 2 Mo and 2 Si; C to 1 Mo and 1 Si; H to 1 Mo (×3); C to 1 Mo"}}, "at_the_top": {"bonds_to_the_slab_Å": {"Mo1–Si(s)": [2.4, 2.58], "Mo1–Mo(s)": [3.08, 3.1], "C6–Mo(s)": [2.32], "H7–Mo(s)": [1.78], "C16–Mo(s)": [2.53], "H22–Mo(s)": [1.91], "H23–Mo(s)": [1.94]}, "own_bonds_Å": {"Mo1–C2": 2.32, "Mo1–C4": 2.31, "C2–C4": 1.43, "Mo1–C6": 2.42, "C4–C6": 1.45, "Mo1–C8": 2.31, "C6–C8": 1.45, "Mo1–C10": 2.31, "C2–C10": 1.42, "C8–C10": 1.43, "C12–C14": 1.37, "C14–C16": 1.46, "C16–C18": 1.41, "Mo1–C20": 2.38, "C12–C20": 1.46, "C18–C20": 1.46, "Mo1–H22": 1.86, "Mo1–H23": 1.87}, "bader_charge_e": -0.97, "bader_charges_e": {"Mo1": 0.96, "C2": -0.14, "C4": -0.14, "C6": -0.3, "C8": -0.13, "C10": -0.14, "C12": -0.04, "C14": -0.07, "C16": -0.17, "C18": -0.11, "C20": -0.22}, "work_function_eV": {"clean": 4.45, "with_it": 4.09}, "d_band_centre_of_the_bonded_atoms_when_clean_eV": -0.11, "largest_move_of_a_slab_atom_Å": 0.14, "wavenumbers_cm-1": "754i 73 76 85 105 127 150 152 188 219 220 246 257 340 350 368 510 538 556 569 589 621 644 652 719 737 769 794 798 801 811 813 848 863 867 871 966 978 987 1016 1022 1041 1048 1078 1090 1090 1151 1167 1184 1210 1267 1271 1319 1331 1342 1359 1376 1393 1469 1672 2964 3081 3102 3103 3104 3111 3125 3127 3140", "structure_Å": "Mo1 0.00 0.00 2.05; C2 1.38 0.03 3.91; H3 1.33 0.82 4.66; C4 2.21 0.04 2.75; H5 2.89 0.86 2.49; C6 2.10 -1.20 2.01; H7 3.40 -1.95 1.77; C8 1.08 -1.92 2.75; H9 0.72 -2.92 2.50; C10 0.67 -1.20 3.91; H11 -0.03 -1.54 4.67; C12 -2.93 0.08 3.34; H13 -2.75 -0.91 3.75; C14 -4.15 0.58 2.97; H15 -5.11 0.05 3.04; C16 -3.99 1.94 2.47; H17 -4.77 2.69 2.50; C18 -2.61 2.23 2.52; H19 -2.19 3.23 2.53; C20 -1.89 1.06 3.03; H21 -1.14 1.30 3.81; H22 -1.27 -1.34 1.81; H23 0.43 1.80 1.83; Si(s) 0.97 -0.53 -0.09; Si(s) -1.41 0.82 0.06; Mo(s) -1.36 -1.81 -0.04; Mo(s) 0.88 2.11 -0.04; Mo(s) 3.13 -1.80 0.02; Mo(s) -3.64 2.13 -0.03"}}, "notes": ["Whatever has over nine atoms other than H is in a wider cell than the rest. Each energy is taken against its own cell's clean slab."], "doubts": ["Some of these results are doubtful; see the notes after them."], "notes_on_the_results": {"doubts": ["MoH2(cyclo[CCHCHCHCH])(Cp)* has a ring that lies on the slab, and holds its Mo by only one carbon, so it's well on the way to splitting."]}, "run_times": ["a search for a fragment's poses with the learned potential PET-MAD (131 atoms): 2,233 s on 16 vCPUs (AMD EPYC).", "a search for a step's saddles with the learned potential PET-MAD (131 atoms): 1,917 s on 16 vCPUs (AMD EPYC).", "rev-vdW-DF2 search for a saddle and its ends in our DFT code, with the learned potential PET-MAD choosing the steps, 2 runs (131 atoms): 685 to 1,082 s each on 16 vCPUs (AMD EPYC).", "rev-vdW-DF2 relaxation of a slab in our DFT code (108 atoms): 53 s on 16 vCPUs (Intel Xeon).", "rev-vdW-DF2 single point on a slab in our DFT code, with a search for lower electronic states, 3 runs (108 to 131 atoms): 39 to 999 s each on 16 vCPUs (AMD EPYC, Intel Xeon).", "r²SCAN+rVV10 single point on a slab in our DFT code, with a search for lower electronic states, 2 runs (108 to 131 atoms): 220 to 594 s each on 16 vCPUs (AMD EPYC, Intel Xeon).", "optB88-vdW single point on a slab in our DFT code, with a search for lower electronic states, 2 runs (108 to 131 atoms): 76 to 169 s each on 16 vCPUs (AMD EPYC, Intel Xeon).", "RPBE single point on a slab in our DFT code, with a search for lower electronic states, 2 runs (108 to 131 atoms): 95 to 102 s each on 16 vCPUs (Intel Xeon).", "searches for saddles and their ends with a learned potential, and not DFT (131 atoms): 20 s on one shared H100.", "rev-vdW-DF2 force constants of an adsorbate by finite differences in our DFT code, 4 runs (131 atoms): 516 to 1,071 s each on 16 vCPUs (AMD EPYC, Intel Xeon)."]}